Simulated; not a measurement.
{"formula": "La2YIr2", "space_group": "P4/mbm", "property": "relaxed structure and formation energy", "method": {"name": "r²SCAN", "program": "our DFT code", "known_error": "On alloys and other crystals with few anions or none in our tests, it missed measured formation enthalpies by 0.05 eV per atom and volumes by 1.5% on average. Its competing phases and elements may have used any of our builds. Put on one zero, their energies agreed within 0.13 meV per atom in nine of ten, but about one magnetic run in fifty ended in another state."}, "notes": ["A learned potential took the relaxation's first steps, and DFT finished it. No distortion of lower symmetry was looked for, except any that an order of spins or orbitals brings, so the crystal may be unstable against one.", "The values with spin–orbit coupling rest on a further run, with no atom moved. All the others leave it out. In our tests on six compounds, our DFT code and VASP differed by 0.01 eV per atom on average in the coupling's effect on the formation energy.", "The hull is built from a list of measured and predicted phases of these elements, in the same method. Most of those were relaxed by a learned potential and then loosely by DFT, which in a few left the potential's cell as it was.", "In our tests the cohesive energies of 22 transition metals missed by 0.4 eV per atom on average, and a compound carries its elements' errors in proportion.", "The states at the Fermi level are averaged over about 0.1 eV.", "The formation energy is relative to double hcp La, hcp Y (ferromagnetic in r²SCAN, unlike the real metal; the moments lower that metal by about 40 meV per Y atom) and fcc Ir.", "Our list of phases has no other structure of this formula, so none was compared."], "caution": "Some of these results are doubtful; see the notes after them.", "structure": {"cell": {"a": 7.791, "c": 4.145}, "sites": [["La", "4g", 0.1592, 0.6592, 0], ["Y", "2b", 0, 0, 0.5], ["Ir", "4h", 0.3513, 0.8513, 0.5]], "relaxed_in": "r²SCAN", "before_relaxation": {"source": "a calculated one from the Open Quantum Materials Database", "space_group": "P4/mbm", "cell": {"a": 7.831, "c": 4.13}, "sites": [["La", "4g", 0.1596, 0.6596, 0], ["Y", "2b", 0, 0, 0.5], ["Ir", "4h", 0.3538, 0.8538, 0.5]]}}, "values": {"formation_energy_eV_per_atom": -0.683, "energy_above_hull_meV_per_atom": 95, "cohesive_energy_eV_per_atom": 5.93, "band_gap_eV": 0.0, "states_at_fermi_level_per_eV_per_atom": 0.91, "unenhanced_sommerfeld_coefficient_mJ_per_K2_per_mol_of_atoms": 2.13, "density_g_per_cm3": 9.91, "volume_Å3_per_atom": 25.16, "magnetic_order": "none", "formation_energy_with_spin_orbit_eV_per_atom": -0.654, "band_gap_with_spin_orbit_eV": 0.0, "states_at_fermi_level_with_spin_orbit_per_eV_per_atom": 0.66, "dimensions_of_bonding": 3, "is_polar": false, "nearest_neighbours_Å": {"La–Ir": 2.96, "Y–Ir": 2.97}, "neighbours": {"La": "6 Ir (2 at 2.96 and 4 at 3.17 Å), 1 La at 3.51 Å and 4 Y at 3.59 Å", "Y": "4 Ir at 2.97 Å and 8 La at 3.59 Å [distorted cuboctahedron]", "Ir": "6 La (2 at 2.96 and 4 at 3.17 Å), 2 Y at 2.97 Å and 1 Ir at 3.28 Å"}, "lowest_mixture_of_other_formulas": [{"formula": "La5Ir3", "space_group": "P4/ncc", "share_of_atoms": 0.533, "formation_energy_eV_per_atom": -0.729, "structure_is_from": "the Materials Project"}, {"formula": "Y4Ir3", "space_group": "R-3m", "share_of_atoms": 0.35, "formation_energy_eV_per_atom": -0.859, "structure_is_from": "Alexandria"}, {"formula": "La4Ir3", "space_group": "I-43d", "share_of_atoms": 0.117, "formation_energy_eV_per_atom": -0.76, "structure_is_by_analogy": true}], "energy_above_that_mixture_meV_per_atom": 95}, "notes_on_the_results": {"notes": ["No lower state came from starting with parallel or opposed spins.", "Spin–orbit coupling's change in the states at the Fermi level is so large that it may come from a sharp peak in the density of states, and is then unreliable."]}, "run_times": {"relaxation_and_ground_state": ["The learned potential PET-MAD, first guess at the structure, which DFT may not use (10 atoms): 14 s on 4 vCPUs (AMD EPYC).", "Our DFT code, r²SCAN single point, 8 runs (10 atoms): from 14 s (160 k-points, light settings) to 34 s (160 k-points, spin-polarised, light settings) on 4 vCPUs (Intel Xeon), summing to 3.7 min.", "Our DFT code, r²SCAN single point, 3 runs (10 atoms, 160 k-points, spin-polarised, light settings): 16 to 20 s each on 16 vCPUs (Intel Xeon), summing to 54 s.", "Our DFT code, r²SCAN relaxation (10 atoms, 160 k-points, 6 steps): 16 s on 16 vCPUs (Intel Xeon).", "Our DFT code, r²SCAN single point with band energies (10 atoms, 180 k-points, bands at 109 k-points): 12 s on 16 vCPUs (Intel Xeon).", "Our DFT code, r²SCAN single point with density of states (10 atoms, 108 k-points, 864-point k-mesh for the density of states): 10 s on 16 vCPUs (Intel Xeon).", "Our DFT code, r²SCAN+SOC single point with density of states (10 atoms, 108 k-points, 864-point k-mesh for the density of states): 33 s on 16 vCPUs (Intel Xeon).", "Together these used 49 vCPU-minutes."]}}